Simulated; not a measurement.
{"formula": "YBiO2F2", "space_group": "P-4m2", "property": "elastic stiffness", "method": {"name": "r²SCAN, from the stresses under strains of about 1% with the atoms relaxed, at 0 K", "program": "dft", "known_error": "In our tests of r²SCAN on semiconductors and insulators without moments, the bulk modulus was typically 6% from the measured one (167 crystals), and the shear modulus 4%, mostly too high (57)."}, "notes": ["The constants are the independent ones, in Voigt's notation, with x along a and y in the plane of a and b.", "The first three moduli are a polycrystal's, as Hill's means of Reuss's and Voigt's bounds, and they give the sound speeds and the Debye temperature. The hydrostatic bulk modulus is a single crystal's, in the limit of zero pressure. The minimum conductivity is Cahill's estimate of what vibrations alone would carry in the same solid fully disordered, at high temperature, and isn't the crystal's.", "An elastically stable crystal can still have unstable vibrations.", "The values leave out spin–orbit coupling.", "The remaining notes are on the crystal's structure and ground state.", "With spin–orbit coupling a gap in r²SCAN is usually too narrow, so it needn't be nearer the real one than the gap without."], "structure": {"cell": {"a": 3.885, "c": 5.583}, "sites": [["Y", "1a", 0, 0, 0], ["Bi", "1c", 0.5, 0.5, 0.5], ["O", "2g", 0, 0.5, 0.2565], ["F", "2g", 0, 0.5, 0.7847]], "relaxed_in": "r²SCAN", "starting_structure": "a calculated one from the Materials Project"}, "values": {"bulk_modulus_GPa": 132, "shear_modulus_GPa": 43.4, "young_modulus_GPa": 117, "poisson_ratio": 0.35, "elastically_stable": true, "elastic_constants_GPa": {"C11": 197, "C12": 132, "C13": 77.1, "C33": 222, "C44": 26.2, "C66": 83.0}, "density_g_per_cm3": 7.25, "hydrostatic_bulk_modulus_GPa": 132, "bulk_modulus_bounds_GPa": [132, 132], "shear_modulus_bounds_GPa": [37.8, 49.0], "universal_anisotropy_index": 1.5, "bulk_over_shear_modulus": 3.04, "young_moduli_along_x_y_z_GPa": [104, 104, 186], "linear_compressibilities_along_x_y_z_per_TPa": [2.37, 2.37, 2.86], "longitudinal_sound_speed_km_per_s": 5.11, "transverse_sound_speed_km_per_s": 2.45, "mean_sound_speed_km_per_s": 2.75, "debye_temperature_K": 339, "minimum_lattice_thermal_conductivity_W_per_m_K": 0.96}, "ground_state": {"method": "r²SCAN", "program": "dft", "energy_above_hull_meV_per_atom": 100, "magnetic_order": "none"}, "notes_on_the_results": {"notes": ["The remaining notes are on the crystal's structure and ground state.", "Without spin–orbit coupling, a wide gap in r²SCAN of an oxide of Bi is typically within about 10% of the measured edge of absorption."]}, "run_times": {"this_property": ["r²SCAN relaxation in a fixed cell for the elastic constants, 5 runs (6 atoms, 216 k-points): from 11 s (1 step) to 41 s (6 steps) on 4 vCPUs (Intel Xeon), summing to 2.4 min."]}}